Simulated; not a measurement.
{"formula": "BaZn2Si2O7", "space_group": "Cmcm", "property": "point defect", "of": {"defect": "La on Ba's site"}, "method": {"name": "HSE06 supercell at one k-point, with the atoms held where r²SCAN left them after a search in PBEsol, and corrected for its size", "program": "VASP 6.6.1, with our DFT code for the band gap and the permittivities, and pydefect 0.10.1 for the correction", "known_error": "Twenty donors' levels were 0.13 eV from measured ones on average, but the eight deeper than 0.1 eV were 0.3 off and the worst 1.2."}, "notes": ["Charges from +1 to −1 were calculated, in a supercell of 72 atoms whose images lie 10.1 Å apart. There, at one mean-value k-point, away from Γ, VASP relaxed nine defect structures with PBEsol, and then, with r²SCAN, the best at each charge that the defect held. A relaxation stops, often at its first step in the second functional, once it is predicted to gain under 4 meV more in the first or 8 meV in the second, and that gain is counted. One that runs out of steps may have up to 50 meV left. The size correction (after Kumagai and Oba) uses a static permittivity of 8.1 to 10.4 by axis.", "Only the nearest neighbours are listed, so longer bonds may be left out.", "The remaining notes are on the crystal's structure and ground state.", "The gap in r²SCAN is typically 20 to 30% too narrow, by our tests."], "caution": "Some of these results are doubtful; see the notes after them.", "values": {"host_band_gap_eV": 5.27, "stable_charges": null, "transition_levels": [{"charges": "+1/0", "above_valence_band_eV": null, "below_conduction_band_eV": null}]}, "structure": {"cell": {"a": 12.96, "b": 7.838, "c": 6.625}, "sites": [["Ba", "4c", 0, 0.2335, 0.25], ["Zn", "8e", 0.2747, 0, 0], ["Si", "8g", 0.1187, 0.7962, 0.25], ["O", "4c", 0, 0.881, 0.25], ["O", "8g", 0.1929, 0.9663, 0.25], ["O", "16h", 0.1317, 0.3104, 0.5445]], "relaxed_in": "r²SCAN", "starting_structure": "a calculated one from the Materials Project"}, "ground_state": {"method": "r²SCAN", "program": "our DFT code", "energy_above_hull_meV_per_atom": 0, "magnetic_order": "none"}, "notes_on_the_results": {"notes": ["VASP then ran HSE06 on two of the defect's structures and on the perfect cell, with the atoms held. Those are the states that were stable in r²SCAN or might become so, and the hybrid hasn't tested any other charge. The valence-band top is the perfect cell's highest level, moved by r²SCAN's step from its k-point to the true top, and the gap of 5.3 eV is HSE06's by our DFT code.", "The study in r²SCAN has these doubts. At a charge of 0 the electron settles on La, whose empty 4f levels r²SCAN puts too low, so that charge's energy and levels aren't settled. The hybrid ran only on its structures, so a level beside a charge of 0 isn't settled here either.", "As the Fermi level rises through the gap, the defect's charge seems to go from +1 to 0. (+1/0) isn't settled: at a charge of 0, the study in r²SCAN, with self-interaction taken out, traps its electron, and the hybrid binds it less than that study does, and by under 0.6 eV if at all, on a structure from that study. It isn't known whether the defect can turn negative.", "Counting from the valence-band top, the study from r²SCAN's energies, in the same gap, has (+1/0) at 3.86 eV. That study's energy at a charge of 0 isn't plain r²SCAN's, whose self-interaction tends to spread a carrier. The trapped electron's energy is taken from its orbital, as calculated in the same structure without that carrier. Not all of that study's levels are settled.", "At a charge of +1, it has 5 O at 2.47 to 2.56 Å, where Ba had 5 O at 2.66 to 2.76 Å.", "With self-interaction taken out, the study in r²SCAN traps an electron 1.40 eV from the conduction-band bottom, at a charge of 0. Methods can differ by half an eV or more on such a carrier, even on one structure.", "Where La has a partly filled d or f shell, its levels are less sure, since its structures and spins are r²SCAN's, and a hybrid too can misplace such a shell. At a charge of −1 the extra electrons spread widely from each of the search's usual starting structures that settled in PBEsol, whose conduction band lies too low. So four distorted starting structures were relaxed again at a k-point where that band lies 0.88 eV higher. The lowest structure that kept those electrons localised was relaxed in r²SCAN at the usual k-point, and kept them there too.", "These further numbers aren't settled. A state at a charge of 0 isn't counted, since a carrier is bound less than in r²SCAN with its self-interaction taken out. If it is counted, then by HSE06's own states, at +1 and 0, (+1/0) lies 0.63 eV inside the conduction band.", "No starting structure put a second electron into the first one's distortion, so a state with two may lie lower than any here, which would deepen its level or add one.", "HSE06 often makes so wide a gap too narrow, by a few tenths of an eV or, in the widest, by over 2 eV, so levels may lie further from one edge or both than is given, and one just inside the true gap may be missed.", "The remaining notes are on the crystal's structure and ground state.", "The crystal's relaxation began in space group Cmc2_1 with 24 atoms in the primitive cell, and ended within 0.03 Å of the higher symmetry of space group Cmcm."]}, "run_times": {"this_property": ["Our DFT code, r²SCAN single point (24 atoms, 36 k-points): 12 s on 4 vCPUs (AMD EPYC).", "Our DFT code, HSE06 single point with band energies (24 atoms, 3×3×3 k-mesh, bands at 1 k-point): 62 s on 16 vCPUs (AMD EPYC).", "Our DFT code, r²SCAN single point with band energies (24 atoms, 64 k-points, bands at 4 k-points): 19 s on 4 vCPUs (AMD EPYC).", "Our DFT code, r²SCAN DFPT Γ-point phonons, permittivity and Born charges with their ground state (24 atoms, 36 k-points, further k-points of its own for the field's response): 44 s on 16 vCPUs (AMD EPYC).", "pydefect, finite-size charge corrections, 16 runs: 2 to 4 s each on 4 vCPUs (AMD EPYC), summing to 46 s.", "Its runs, timed or not, include those on the perfect crystal, and the semilocal search for the defect's structures."]}}